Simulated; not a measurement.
{"formula": "Zr4BN2", "space_group": "Cmcm", "property": "orbital make-up of the electronic states", "method": {"name": "r²SCAN, with Löwdin's projections of the states", "program": "our DFT code", "known_error": "In our tests on 61 crystals, our DFT code and VASP agreed within 0.05 eV on a centre and 1 point on a share nine times in ten, but another choice of orbitals often changes a share by 10 to 60% of itself, and typically moves a centre by 0.1 eV, or by 0.3 for an early metal's d and 0.7 for a metal's p."}, "notes": ["Our DFT code projects the states on free atoms' orbitals, made orthogonal by Löwdin's method, and our own script averages over energy, so counts and shares are approximate.", "A shell's centre is the mean energy of the middle 80% of its filled states, over all its element's atoms, and its marks are the means around their 10% and 90% points. Its count includes its share of the bonds, so a formally empty shell has one too.", "What a shell has below the lowest energy that is counted, as in the 2s bands of N, O and F, is left out, so its count can be short.", "Energies are from the Fermi level, and states are counted down to −12 eV. A shell may have gaps between its marks, so its centre is a mean and needn't be a level. Weight in a distant band can pull a mark far out, and the centre too.", "Densities of states are of both spins, and are converged to about 5%, except beside narrow peaks and in dips. Those at the Fermi level are averaged over about 0.1 eV, so beside a steep edge they take in its tail.", "The rest of the states lies in shells that aren't named, such as most elements' outer s, or in no orbital, as between the atoms. Most metals' empty p shells aren't projected on, so their neighbours' counts and shares take in part of that weight."], "values": {"filled_shells": {"Zr 4d": {"electrons_per_atom": 2.7, "centre_eV": -2.61, "lower_mark_eV": -5.8, "upper_mark_eV": -0.4}, "B 2p": {"electrons_per_atom": 2.6, "centre_eV": -2.14, "lower_mark_eV": -3.3, "upper_mark_eV": -0.8}, "N 2p": {"electrons_per_atom": 4.1, "centre_eV": -4.85, "lower_mark_eV": -5.9, "upper_mark_eV": -3.6}}, "states_at_the_fermi_level_per_eV_per_atom": 0.31, "mean_states_per_eV_per_atom_in_ranges_from_the_fermi_level": {"−1.5 to 0 eV": 0.5, "−0.3 to 0 eV": 0.47, "0 to 0.3 eV": 0.33, "0 to 1.5 eV": 0.37}, "shares_at_the_fermi_level_percent": {"Zr 4d": 81, "N 2p": 6, "B 2p": 6, "the rest": 7}, "states_at_the_fermi_level_per_eV_per_atom_of_its_element": {"Zr 4d": 0.43, "B 2p": 0.12, "N 2p": 0.069}}, "structure": {"cell": {"a": 3.328, "b": 10.737, "c": 11.173}, "sites": [["Zr", "4a", 0, 0, 0], ["Zr", "4c", 0, 0.445, 0.25], ["Zr", "8f", 0, 0.2703, 0.6153], ["B", "4c", 0, 0.1077, 0.25], ["N", "8f", 0, 0.365, 0.0635]], "relaxed_in": "r²SCAN", "starting_structure": "a calculated one from the Alexandria database"}, "ground_state": {"method": "r²SCAN", "program": "our DFT code", "energy_above_hull_meV_per_atom": 56, "magnetic_order": "none"}, "notes_on_the_results": {"notes": ["Within 1.5 eV of the Fermi level the density of states, per eV and atom and averaged over about 0.1 eV, is highest (0.60) at −0.80 eV. It stays above half of that from −1.43 to +0.03 eV. Within 1.5 eV of the Fermi level it is lowest (0.23) at +0.50 eV."]}, "run_times": {"this_property": ["Our DFT code, r²SCAN single point with density of states (14 atoms, 484 k-points, 2,646-point k-mesh for the density of states): 46 s on 16 vCPUs (AMD EPYC)."]}}